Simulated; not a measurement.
{"formula": "Al2SbAs", "space_group": "P-4m2", "property": "a dopant's or impurity's charge states, levels and formation energy", "of": {"defect": "Be on Al's site"}, "series": ["Guests on Al's site in Al2SbAs (P-4m2)", "Be on Al's site in different crystals"], "results": {"r²SCAN+rVV10": {"method": {"name": "r²SCAN+rVV10 supercell at one k-point, searched from several starting structures in PBEsol, corrected for its size, and set against HSE06's band edges, with the energies of the states that are stable or nearly so from a larger supercell of 96 atoms at four k-points", "program": "VASP 6.6.1 for the supercells and the alignment of the band edges, and our DFT code for the host's permittivities, gap in HSE06 and competing phases, with our own scripts for the search, the relaxations and the size correction", "known_error": "As it's run here, 23 levels of single acceptors were 0.20 eV from measured ones on average, or 48% of their mean depth, and mostly too deep. It gave no value for 1 more, which may be the harder ones. The tests of the method as it's run here weren't blind: the calculation, and our rules for which values count, were refined after results on those cases had been seen, though nothing was fitted to them. With earlier builds and no larger supercell, a blind test missed our pass mark on 15 acceptors, whose depths were 0.20 eV from measured ones on average (75% of the mean depth), and mostly too large. Formation energies were checked only for 8 interstitial 3d metals in Si, and were 0.43 eV (16%) from measured ones on average, and mostly too low.", "formation_energies": "They are VASP's, all raised by 0.03 eV, which is our DFT code's difference from it on single points at a charge of −1, each with its own elements. That is because VASP's PAW files here are lighter."}, "values": {"host_band_gap_in_HSE06_eV": 1.33, "stable_charges": [0, -1], "transition_levels": [{"charges": "0/-1", "above_valence_band_eV": 0.11, "below_conduction_band_eV": 1.22, "kind": "probably a shallow acceptor"}], "formation_energy_with_fermi_level_at_valence_band_top_eV": {"0": 0.96, "-1": 1.07}, "formation_energy_with_fermi_level_in_mid_gap_eV": 0.41, "growth_for_these_energies": {"favours_the_defect": "most", "chemical_potentials_from_elements_at_0_K_eV": {"Be": 0.0, "Al": -0.48}, "in_equilibrium_with": ["the phases into which the crystal would decompose, in its place", "elemental Be", "elemental Sb", "solid AlSb from the Materials Project"]}, "unpaired_electrons": {"0": 1, "-1": 0}}, "bader_charges": {"method": "Bader's partition of r²SCAN+rVV10's density in our DFT code, on VASP's structures and spins, in units of e. They are usually much smaller than formal charges.", "by_the_cell's_charge": {"0": {"guest": 1.52, "atom_that_it_replaces": 1.99, "nearest_neighbours": [{"element": "Sb", "count": 2, "mean_charge": -1.7, "in_the_perfect_crystal": -1.91}, {"element": "As", "count": 2, "mean_charge": -2.06, "in_the_perfect_crystal": -2.06}]}, "−1": {"guest": 1.54, "atom_that_it_replaces": 1.99, "nearest_neighbours": [{"element": "Sb", "count": 2, "mean_charge": -1.9, "in_the_perfect_crystal": -1.91}, {"element": "As", "count": 2, "mean_charge": -2.06, "in_the_perfect_crystal": -2.06}]}}}, "second_code": {"method": "Our DFT code repeated the stable states in r²SCAN+rVV10 as single points on VASP's structures and spins, with its own PAW files and its own energies of the elements. It then searched each for a lower electronic state, with the spin free and the atoms held. The structures, the band edges, any change in a larger supercell and any hydrogen-like estimate are taken from the first calculation, so those aren't checked.", "levels_above_valence_band": {"(0/−1)": {"VASP_eV": 0.11, "dft_eV": 0.1, "difference_as_percent_of_the_gap": -0.4}}, "formation_energy_from_the_elements_in_mid_gap": {"VASP_eV": 0.85, "dft_eV": 0.89, "difference_as_percent": 3.9}, "search_by_charge": {"0": "It found no state more than 0.05 eV lower.", "−1": "It found no state more than 0.05 eV lower."}}}, "HSE06": {"method": {"name": "HSE06 supercell at one k-point, with the atoms relaxed from where r²SCAN+rVV10 left them after a search in PBEsol, and corrected for its size, with r²SCAN+rVV10's changes of energy in a larger supercell of 96 atoms at four k-points", "program": "Our DFT code, after the semilocal runs in VASP 6.6.1, with our own scripts for the search, the relaxations and the size correction", "known_error": "As it's run here, 22 levels of single acceptors were 0.12 eV from measured ones on average, or 29% of their mean depth. It gave no value for 2 more, which may be the harder ones. The tests of the method as it's run here weren't blind: the calculation, and our rules for which values count, were refined after results on those cases had been seen, though nothing was fitted to them."}, "values": {"host_band_gap_eV": 1.34, "stable_charges": [0, -1], "transition_levels": [{"charges": "0/-1", "above_valence_band_eV": 0.21, "below_conduction_band_eV": 1.13, "doubt": "Its hole may be widely spread, which in so small a cell makes it too deep"}]}}, "DD-RSH-CAM": {"method": {"name": "DD-RSH-CAM supercell at one k-point, with the atoms relaxed from where r²SCAN+rVV10 left them after a search in PBEsol, and corrected for its size, with r²SCAN+rVV10's changes of energy in a larger supercell of 96 atoms at four k-points", "program": "Our DFT code, after the semilocal runs in VASP 6.6.1, with our own scripts for the search, the relaxations and the size correction", "known_error": "As it's run here, 20 levels of single acceptors were 0.53 eV from measured ones on average, or 122% of their mean depth, and mostly too deep. We count that as a miss. It gave no value for 4 more, which may be the harder ones. The tests of the method as it's run here weren't blind: the calculation, and our rules for which values count, were refined after results on those cases had been seen, though nothing was fitted to them."}, "values": {"host_band_gap_eV": 1.42, "stable_charges": [0, -1], "transition_levels": [{"charges": "0/-1", "above_valence_band_eV": 0.28, "below_conduction_band_eV": 1.15, "doubt": "Its hole may be widely spread, which in so small a cell makes it too deep"}]}}}, "agreement": "The functionals r²SCAN+rVV10, HSE06 and DD-RSH-CAM agree that this defect can turn negative (an acceptor level), and that it is stable at a charge of 0 and −1. A level counts here however deep it is, and needn't dope the crystal. The one level that can be compared is (0/−1): r²SCAN+rVV10, HSE06 and DD-RSH-CAM put it 8%, 16% and 20% of the way up their gaps, and differ by 12% of the gap. These results aren't independent: the hybrids start from r²SCAN+rVV10's structures and spins, or from each other's, and try no other charge, and r²SCAN+rVV10 takes HSE06's band edges.", "formation_energy_from_the_elements_in_mid_gap": {"about": "The guest comes from its element at 0 K, and any atom that it replaces returns to its own, so no compound limits their chemical potentials. The Fermi level is in the middle of HSE06's gap, and each method has its own lowest charge there. The elements have r²SCAN's structures and magnetic orders in each method, but for weak moments and moves worth under 0.05 eV, and any change that r²SCAN found in a larger supercell is added in each. Unless it's noted otherwise, the r²SCAN and rev-vdW-DF2 values are VASP's, shifted by our DFT code's difference from it on single points in r²SCAN. The HSE06 value comes from the same code and supercells as its levels, with no dispersion forces. The rev-vdW-DF2 value comes from single points in VASP on r²SCAN's structures and spins, at each charge within 0.5 eV of the lowest in r²SCAN. HSE06's and rev-vdW-DF2's formation energies haven't been checked against measurements.", "r²SCAN+rVV10": {"program": "VASP, shifted towards our DFT code", "charge": -1, "energy_eV": 0.89}, "HSE06": {"program": "our DFT code", "charge": -1, "energy_eV": 0.84, "by_charge_with_fermi_level_at_valence_band_top_eV": {"0": 1.31, "−1": 1.52}}, "rev-vdW-DF2": {"program": "VASP, shifted towards our DFT code", "charge": -1, "energy_eV": 0.7}, "agreement": {"on_the_sign": "they agree", "spread_eV": 0.19, "spread_as_percent_of_the_mean_size": 23}}, "explaining_quantities": {"about": "These are for the first supercell, and the charges that came out stable, except those whose energy is only an estimate. Each functional relaxes from the last one's structure, and stops once it's predicted to gain under 8 meV more (16 in r²SCAN, after its first step), so distances may be a few hundredths of an Å off its own minimum, or still the last one's. One k-point can split bonds that should be equal, by as much as 6% for a soft centre in a narrow gap, and so a splitting of that size doesn't show a real distortion. A guest's move off its site may be false too. Orbitals are Kohn–Sham ones at the supercell's one k-point, which misses the band edges, and count from that functional's own valence-band top with no correction for the cell's charge, so they aren't transition levels. The nearest atoms needn't all be bonded.", "host_band_edges_on_r²SCAN+rVV10's_structure_with_the_mean_potentials_aligned": {"r²SCAN+rVV10": {"valence_band_top_eV": 0.0, "conduction_band_bottom_eV": 1.02}, "HSE06": {"valence_band_top_eV": -0.25, "conduction_band_bottom_eV": 1.08}}, "host_static_permittivity_in_r²SCAN_principal_values": [11.1, 11.1, 11.2], "r²SCAN+rVV10": {"moments_and_shares": "within VASP's atomic spheres", "nearest_atoms_of_the_replaced_atom_Å": {"As": [2.49, 2.5], "Sb": [2.63, 2.63]}, "by_charge": {"0": {"nearest_atoms_Å": {"As": [2.3, 2.31], "Sb": [2.52, 2.52]}, "guest_off_its_site_Å": 0.09, "largest_move_of_a_host_atom_Å": 0.17, "the_cell's_moment_μB": 1, "moment_on_the_guest_μB": 0.03, "highest_filled_orbital": {"eV": -0.26, "percent_on_the_guest": 1}, "lowest_empty_orbital": {"eV": -0.02, "percent_on_the_guest": 6}}, "-1": {"no_atom_moved_in_this_functional": true, "nearest_atoms_Å": {"As": [2.33, 2.33], "Sb": [2.44, 2.44]}, "guest_off_its_site_Å": 0.01, "largest_move_of_a_host_atom_Å": 0.19, "the_cell's_moment_μB": 0, "highest_filled_orbital": {"eV": -0.18, "percent_on_the_guest": 5}, "lowest_empty_orbital": {"eV": 1.55, "percent_on_the_guest": 2}}}}, "HSE06": {"moments_and_shares": "Hirshfeld's and Voronoi's, in our DFT code", "nearest_atoms_of_the_replaced_atom_Å": {"As": [2.5, 2.5], "Sb": [2.62, 2.62]}, "by_charge": {"0": {"nearest_atoms_Å": {"As": [2.3, 2.31], "Sb": [2.52, 2.53]}, "guest_off_its_site_Å": 0.11, "largest_move_of_a_host_atom_Å": 0.18, "the_cell's_moment_μB": 1, "moment_on_the_guest_μB": 0.06, "highest_filled_orbital": {"eV": -0.29, "percent_on_the_guest": 2}, "lowest_empty_orbital": {"eV": 0.26, "percent_on_the_guest": 9}}, "-1": {"nearest_atoms_Å": {"As": [2.34, 2.34], "Sb": [2.45, 2.45]}, "guest_off_its_site_Å": 0.0, "largest_move_of_a_host_atom_Å": 0.18, "the_cell's_moment_μB": 0, "highest_filled_orbital": {"eV": -0.22, "percent_on_the_guest": 6}, "lowest_empty_orbital": {"eV": 1.89, "percent_on_the_guest": 2}}}}, "DD-RSH-CAM": {"moments_and_shares": "Hirshfeld's and Voronoi's, in our DFT code", "nearest_atoms_of_the_replaced_atom_Å": {"As": [2.5, 2.5], "Sb": [2.62, 2.62]}, "by_charge": {"0": {"nearest_atoms_Å": {"As": [2.3, 2.31], "Sb": [2.52, 2.53]}, "guest_off_its_site_Å": 0.11, "largest_move_of_a_host_atom_Å": 0.18, "the_cell's_moment_μB": 1, "moment_on_the_guest_μB": 0.06, "highest_filled_orbital": {"eV": -0.29, "percent_on_the_guest": 2}, "lowest_empty_orbital": {"eV": 0.38, "percent_on_the_guest": 8}}, "-1": {"nearest_atoms_Å": {"As": [2.34, 2.34], "Sb": [2.45, 2.45]}, "guest_off_its_site_Å": 0.0, "largest_move_of_a_host_atom_Å": 0.18, "the_cell's_moment_μB": 0, "highest_filled_orbital": {"eV": -0.22, "percent_on_the_guest": 6}, "lowest_empty_orbital": {"eV": 1.96, "percent_on_the_guest": 2}}}}}, "structure": {"host": {"relaxed_in": "r²SCAN+rVV10", "relaxed_by": "our DFT code", "cell": {"a": 4.179, "c": 5.918}, "sites": [["Al", "2g", 0, 0.5, 0.2691], ["Sb", "1a", 0, 0, 0], ["As", "1c", 0.5, 0.5, 0.5]], "starting_structure": "an ordered model of a disordered alloy, made by putting other elements into a structure from the Materials Project or the Crystallography Open Database and relaxing it with the learned potential PET-OMat"}, "defect_in_r²SCAN+rVV10": {"supercell_vectors_Å": [[-4.179, -8.358, -5.918], [4.179, -8.358, 5.918], [-8.358, 4.179, 5.918]], "the_16_nearest_atoms_from_the_guest_by_charge_Å": {"0": [["As", -1.97, 0.0, 1.2], ["As", 1.98, 0.0, 1.19], ["Sb", 0.01, -1.93, -1.62], ["Sb", 0.01, 1.93, -1.62], ["Al", 2.07, -2.05, 2.6], ["Al", 2.07, 2.05, 2.6], ["Al", -2.07, 2.04, 2.61], ["Al", -2.07, -2.05, 2.61], ["Al", -4.12, 0.01, -0.06], ["Al", 0.01, 4.13, -0.07], ["Al", 4.13, -0.01, -0.08], ["Al", 0.0, -4.13, -0.07], ["Al", -2.06, -2.08, -3.25], ["Al", -2.06, 2.08, -3.25], ["Al", 2.08, 2.08, -3.26], ["Al", 2.08, -2.08, -3.26]], "-1": [["As", -1.95, 0.0, 1.26], ["As", 1.96, 0.0, 1.26], ["Sb", 0.0, 1.94, -1.47], ["Sb", 0.0, -1.94, -1.47], ["Al", 2.08, 2.04, 2.68], ["Al", 2.08, -2.04, 2.68], ["Al", -2.08, 2.04, 2.68], ["Al", -2.08, -2.04, 2.68], ["Al", 4.12, -0.01, 0.02], ["Al", -4.12, 0.0, 0.04], ["Al", 0.0, -4.14, -0.02], ["Al", 0.01, 4.14, -0.02], ["Al", 2.04, 2.08, -3.14], ["Al", -2.03, -2.09, -3.15], ["Al", -2.03, 2.09, -3.15], ["Al", 2.04, -2.09, -3.14]]}}}, "notes": {"on all the methods": ["Charges from +1 to −1 were calculated, in a supercell of 48 atoms whose images lie 11.1 Å apart. There, at one mean-value k-point, away from Γ, VASP relaxed 27 defect structures with PBEsol, and then, with r²SCAN+rVV10, the best at each charge that the defect held. A relaxation stops, often at its first step in the second functional, once it is predicted to gain under 4 meV more in the first or 8 meV in the second (16 after its first step), and that gain is counted. One that runs out of steps may have up to 50 meV left. The size correction (after Kumagai and Oba) uses a static permittivity of 11.1 to 11.2 by axis. Of the structures in PBEsol, 16 began from random distortions, at charges of 0 and −1, and two of these came to no usable end. Where PBEsol left other forms near the best there, the lowest few were relaxed in r²SCAN+rVV10 too. That stage found no clearly lower state that is counted.", "Only the nearest neighbours are listed, so longer bonds may be left out.", "Every value leaves out spin–orbit coupling, which in r²SCAN+rVV10 narrows the host's gap by 0.17 eV (17%).", "The host was relaxed with its symmetry kept. On a coarser k-mesh that both codes took, VASP's gap with the supercell's PAW files differs from our DFT code's in HSE06 by +0.025 eV (+1.9%), and in DD-RSH-CAM by +0.101 eV (+7.2%). The conduction-band bottom is set by our DFT code's gap, so depths below it from VASP's cells would change by as much against VASP's own.", "DD-RSH-CAM's share of exact exchange comes from the electronic permittivity in r²SCAN, and wasn't made self-consistent. Fitted to the screening in the random-phase approximation on r²SCAN's bands, its inverse range is 1.17 Å⁻¹.", "The search can still miss a lower structure. In 91 settled defects of a random sample, twelve further random starting structures at each charge that they held lowered the least energy at some Fermi level by over 0.1 eV in 11, in r²SCAN's first supercell. The median of those falls was 0.4 eV (17% of the gap), and the largest 1.9 eV. Counting unstable charges too, 27 of 424 states fell by over 0.1 eV. This record's values include no such further random structures.", "To scale any error here, 0.1 eV is 7.5% of this crystal's gap in HSE06. The tests and other runs of ours that the methods' notes cite mostly used earlier builds of the programs."], "on r²SCAN+rVV10": ["Aligned by the mean electrostatic potential, HSE06's valence-band top lies 0.25 eV below r²SCAN+rVV10's, and its conduction-band bottom 0.06 eV above r²SCAN+rVV10's, whose gap is 1.02 eV with the supercell's settings. Unless it is said below, a deep level stays put while those edges move, so its depth changes by that edge's shift.", "With r²SCAN+rVV10, VASP also relaxed the states that are stable or nearly so in a larger supercell, of 96 atoms whose images lie 14.5 Å apart, and corrected them likewise. That changed their energies by −0.11 eV at 0 and −0.01 eV at −1. In that cell they and the perfect crystal were last relaxed with four k-points in place of one, which by itself changed their energies by up to 0.01 eV, except that a state with a trapped or a widely spread carrier kept one, and takes that change from a state without it. The results include those changes, while the structures are the first cell's. Any other charge takes the change of the nearest one that was repeated. Counting from the valence-band top, the first cell alone gave (0/−1) shallow, about 0.048 eV from the valence-band top by a hydrogen-like model.", "At a charge of 0 the hole has a wide orbital made of the band's own states, so that hole's energy is counted from the valence-band top, and moves with it from r²SCAN to HSE06.", "At a charge of −1, it has 2 As at 2.33 Å and 2 Sb at 2.44 Å, where Al had 2 As at 2.50 Å and 2 Sb at 2.63 Å. At a charge of 0, with one unpaired electron and 64% of the atoms' spin on four Sb, it has 2 As at 2.31 Å and 2 Sb at 2.52 Å, where Al had 2 As at 2.50 Å and 2 Sb at 2.63 Å.", "These energies put the crystal 37 meV per atom above its competing phases of other formulas, so it is taken as level with them, which narrows the chemical potentials' range or fixes them.", "With the Fermi level less than 0.26 eV below the conduction-band bottom its energy is below zero, so it would form until it had pushed the Fermi level back.", "The level (0/−1) is probably shallow, since nearly all of its depth is the correction for the cell's size.", "The chemical potentials rest on energies at 0 K in r²SCAN+rVV10, by our DFT code, of the elements, the host and any competing phases, each relaxed within its symmetry and searched for lower magnetic states in small cells. Those phases were picked from lists of known and predicted crystals by earlier calculations and learned potentials' estimates, so one may have been missed. Unmeasured cells that seem to be only the host with a little of the guest weren't counted."], "on HSE06": ["Our DFT code then relaxed the perfect cell and two of the defect's structures in HSE06, on the same lattice but without dispersion forces. The perfect cell's atoms moved by up to 0.01 Å, which gained 0.01 eV, and the defect's structures were given the same moves beforehand. The valence-band top and the gap of 1.34 eV are HSE06's by our DFT code for the crystal's own cell, whose atoms were relaxed likewise, but on a k-mesh and with its symmetry kept. That widened the gap by 0.01 eV.", "A carrier is widely spread in the hybrid. In so small a cell such a hole's exchange with itself and the size correction tend to make its level too deep, and it may really be shallow.", "At each structure's end our DFT code searched for a lower electronic state, with the net spin free. The atoms were held in that search, so it can miss a state that is lower only once they have moved. For the states that count it found none more than 0.03 eV lower.", "With r²SCAN+rVV10, VASP also relaxed the states that are stable or nearly so in a larger supercell, of 96 atoms whose images lie 14.5 Å apart, and corrected them likewise. That changed their energies by −0.11 eV at 0 and −0.01 eV at −1. In that cell they and the perfect crystal were last relaxed with four k-points in place of one, which by itself changed their energies by up to 0.01 eV, except that a state with a trapped or a widely spread carrier kept one, and takes that change from a state without it. HSE06 wasn't run in that cell, and its energies at those charges are given the same changes. Any other charge takes the change of the nearest one that was repeated.", "As the Fermi level rises through the gap, the defect's charge goes from 0 to −1. (0/−1) lies 0.21 eV above the valence-band top and 1.13 eV below the conduction-band bottom. No positive state was found to be stable in the gap.", "Counting from the valence-band top, the study from r²SCAN+rVV10's energies, in HSE06's gap of 1.33 eV on r²SCAN's structure, has (0/−1) at 0.11 eV.", "At a charge of −1, it has 2 As at 2.34 Å and 2 Sb at 2.45 Å, where Al had 2 As at 2.50 Å and 2 Sb at 2.62 Å. At a charge of 0, with one unpaired electron and 63% of the atoms' spin on four Sb, it has 2 As at 2.30 Å and 2 Sb at 2.53 Å, where Al had 2 As at 2.50 Å and 2 Sb at 2.62 Å.", "The defect's own relaxation in HSE06 gained 0.02 eV at 0 and 0.00 eV at −1. At a charge of 0 a carrier has a wide orbital, which in so small a cell gains up to 0.11 eV too much by exchange with itself, so it may be bound that much less.", "The following capture's numbers are only for information, and aren't settled, since a carrier has a wide orbital, which so small a cell confines. At a charge of 0 the defect can capture an electron from the conduction-band bottom, which frees 1.13 eV. The atoms then move, by 1.5 amu^½ Å in mass-weighted distance, and give 0.21 eV to phonons, so the emission peaks at 0.92 eV. Of that relaxation, 0.03 eV is the correction for the cell's size, mostly for the ions' polarisation beyond it. The motion and its forces are only those within the cell. By the forces that set off that motion, the phonons' mean energy is 42 meV, and so the Huang–Rhys factor is 5.0. That makes the band 0.22 eV wide at half its height in the cold, and 0.27 eV at 300 K. The two states' parabolas cross 1.0 eV up, which is the classical barrier to capture without light. Any error in HSE06's gap passes into these energies."], "on DD-RSH-CAM": ["Our DFT code then relaxed the perfect cell and two of the defect's structures in DD-RSH-CAM, on the same lattice but without dispersion forces. The perfect cell's atoms moved by up to 0.01 Å, which gained 0.00 eV, and the defect's structures were given the same moves beforehand. The valence-band top and the gap of 1.42 eV are DD-RSH-CAM's by our DFT code for the crystal's own cell, whose atoms were relaxed likewise, but on a k-mesh and with its symmetry kept. That widened the gap by 0.01 eV. DD-RSH-CAM's share of exact exchange falls from 100% at short range to 11% at long range, which is the inverse of the crystal's electronic permittivity, and is half way between at 0.4 Å.", "A carrier is widely spread in the hybrid. In so small a cell such a hole's exchange with itself and the size correction tend to make its level too deep, and it may really be shallow.", "At each structure's end our DFT code searched for a lower electronic state, with the net spin free. The atoms were held in that search, so it can miss a state that is lower only once they have moved. For the states that count it found none more than 0.03 eV lower.", "With r²SCAN+rVV10, VASP also relaxed the states that are stable or nearly so in a larger supercell, of 96 atoms whose images lie 14.5 Å apart, and corrected them likewise. That changed their energies by −0.11 eV at 0 and −0.01 eV at −1. In that cell they and the perfect crystal were last relaxed with four k-points in place of one, which by itself changed their energies by up to 0.01 eV, except that a state with a trapped or a widely spread carrier kept one, and takes that change from a state without it. DD-RSH-CAM wasn't run in that cell, and its energies at those charges are given the same changes. Any other charge takes the change of the nearest one that was repeated.", "As the Fermi level rises through the gap, the defect's charge goes from 0 to −1. (0/−1) lies 0.28 eV above the valence-band top and 1.15 eV below the conduction-band bottom. No positive state was found to be stable in the gap.", "Counting from the valence-band top, the study from r²SCAN+rVV10's energies, in HSE06's gap of 1.3 eV, has (0/−1) at 0.11 eV. That puts (0/−1) 1.22 eV below HSE06's conduction-band bottom.", "At a charge of −1, it has 2 As at 2.34 Å and 2 Sb at 2.45 Å, where Al had 2 As at 2.50 Å and 2 Sb at 2.62 Å. At a charge of 0, with one unpaired electron and 62% of the atoms' spin on four Sb, it has 2 As at 2.30 Å and 2 Sb at 2.52 Å, where Al had 2 As at 2.50 Å and 2 Sb at 2.62 Å.", "The defect's own relaxation in DD-RSH-CAM gained 0.01 eV at 0 and 0.00 eV at −1. At a charge of 0 a carrier has a wide orbital, which in so small a cell gains up to 0.18 eV too much by exchange with itself, so it may be bound that much less.", "The following capture's numbers are only for information, and aren't settled, since a carrier has a wide orbital, which so small a cell confines. At a charge of 0 the defect can capture an electron from the conduction-band bottom, which frees 1.15 eV. The atoms then move, by 1.4 amu^½ Å in mass-weighted distance, and give 0.19 eV to phonons, so the emission peaks at 0.95 eV. Of that relaxation, 0.03 eV is the correction for the cell's size, mostly for the ions' polarisation beyond it. The motion and its forces are only those within the cell. By the forces that set off that motion, the phonons' mean energy is 42 meV, and so the Huang–Rhys factor is 4.6. That makes the band 0.21 eV wide at half its height in the cold, and 0.26 eV at 300 K. The two states' parabolas cross 1.2 eV up, which is the classical barrier to capture without light. Any error in DD-RSH-CAM's gap passes into these energies."]}, "run_times": ["HSE06 single point, with a search for lower states, in our DFT code, 2 runs (48 atoms): 56 to 80 s each on 8 vCPUs (AMD EPYC, Intel Xeon).", "HSE06 relaxation, with a search for lower states, in our DFT code, 3 runs (48 atoms): 55 to 785 s each on 8 vCPUs (AMD EPYC, Intel Xeon).", "HSE06 band edges of the host in our DFT code (4 atoms): 5 s on 16 vCPUs (AMD EPYC).", "HSE06 relaxation of the host's own cell in our DFT code (4 atoms): 9 s on 8 vCPUs (AMD EPYC).", "HSE06 band edges of the host in our DFT code (4 atoms): 7 s on 8 vCPUs (AMD EPYC).", "DD-RSH-CAM single point, with a search for lower states, in our DFT code, 2 runs (48 atoms): 107 to 116 s each on 8 vCPUs (AMD EPYC, Intel Xeon).", "DD-RSH-CAM relaxation, with a search for lower states, in our DFT code, 3 runs (48 atoms): 111 to 751 s each on 8 vCPUs (AMD EPYC, Intel Xeon).", "DD-RSH-CAM band edges of the host in our DFT code (4 atoms): 6 s on 16 vCPUs (AMD EPYC).", "DD-RSH-CAM relaxation of the host's own cell in our DFT code (4 atoms): 16 s on 8 vCPUs (Intel Xeon).", "DD-RSH-CAM band edges of the host in our DFT code (4 atoms): 11 s on 8 vCPUs (AMD EPYC).", "HSE06 single point of a reference in our DFT code, 2 runs (1 to 2 atoms): 11 to 12 s each on 8 vCPUs (AMD EPYC).", "r²SCAN+rVV10 single point, with a search for lower states, in our DFT code, 3 runs (48 atoms): 30 to 113 s each on 8 vCPUs (AMD EPYC).", "r²SCAN+rVV10 single point of a reference in our DFT code, 2 runs (1 to 2 atoms): 4 to 5 s each on 8 vCPUs (AMD EPYC, Intel Xeon)."]}